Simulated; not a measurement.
{"material": "amorphous Zr₆₃W₃₇", "family": "amorphous metals", "design": {"base": "Zr", "second": "W", "second_percent": 37, "third": null, "third_percent": 0, "fourth": null, "fourth_percent": 0}, "nominal_atomic_percent": {"W": 37.0, "Zr": 63.0}, "method": "One cell of this glass, which learned potentials quenched from the melt and DFT then relaxed. One cell's values scatter about the glass's. So fast a quench leaves more disorder than a real glass has, and the composition may really crystallise or unmix. VASP then calculated the cells in r²SCAN at one k-point, without spin. A cell counts as relaxed if no force is over 0.15 eV/Å. For the moduli, our DFT code relaxed the atoms of this cell further, to a tolerance of 0.01 eV/Å, in r²SCAN at one k-point, at VASP's volume and with spin treated as in VASP. No atom moved by more than 0.03 Å. Our DFT code then relaxed the atoms again under each of six strains, at ±1%. A cell gives no moduli if an atom then moves by over 0.15 Å. One k-point is coarse for a metal, so a finer mesh could move the moduli either way. The moduli are Voigt's averages, an upper bound. Neighbours are counted within the mean of their solid-angle shells, and their means are over the atoms. The mean bond length averages each kind of bond's median. The formation energy is from the elements' crystals and molecules, whose runs had their own cutoff and k-meshes, with no correction.", "check_against_measurements": {"summary": "Against measurements on amorphous metals, this method's mean error, and its root-mean-square error in a change, were: density 3% high and 9% (31 cases); Young's modulus 9% low and 17% (58 cases, and 2 with no value). Over amorphous materials of all sorts, they were 1% high and 2% for 50 bond lengths, and 1% high and 13% for 53 coordination numbers. No formation energy or thermal conductivity was compared. Magnetisations were compared almost only for alloys rich in Fe, Co and Ni. The spins start parallel, so a dilute alloy can keep a moment here and really be no ferromagnet, as Co₄₅Y₅₅ did, with 0.12 T. Moduli for which DFT relaxed the atoms under strain, as here, weren't compared with measurements. In those that were, a learned potential proposed how the atoms shift, which relaxes them less fully, and so gives stiffer values. So this record's method is probably further below measured moduli, on average, than that comparison shows.", "properties": {"density": {"bar": "missed, with an error in a change of 9%, against a bar of 5.5% and 80% for predicting no change", "least_change_taken_as_resolved": "10%"}, "Young's modulus": {"bar": "unchecked", "least_change_taken_as_resolved": "22%"}}}, "atoms_in_the_cell": {"W": 37, "Zr": 63}, "density_g_per_cm3": 10.171, "youngs_modulus_gpa": 82.201, "mean_coordination": 12.56, "mean_bond_length_angstrom": 3.094, "formation_energy_ev_per_atom": 0.198, "bulk_modulus_gpa": 130.229, "shear_modulus_gpa": 29.467, "failures": [], "structure_from_the_learned_potential": {"cubic_cell_side_angstrom": 12.715, "positions_angstrom": {"W": [[11.629, 5.976, 2.629], [0.043, 0.552, 8.827], [7.549, 8.229, 2.165], [10.543, 10.43, 11.819], [7.66, 12.385, 7.19], [11.998, 12.327, 6.159], [3.743, 8.814, 6.951], [5.72, 2.665, 2.677], [3.594, 2.557, 0.803], [0.728, 2.97, 9.024], [4.509, 0.412, 2.128], [0.121, 7.51, 9.339], [8.003, 3.647, 1.21], [8.754, 10.429, 1.67], [8.186, 0.929, 9.731], [5.942, 4.496, 8.464], [9.249, 2.067, 12.204], [1.846, 2.21, 11.362], [10.11, 0.251, 7.923], [0.018, 7.075, 4.995], [5.372, 5.997, 10.409], [4.186, 6.841, 2.555], [6.246, 1.042, 5.006], [1.165, 8.241, 7.167], [12.226, 10.831, 1.172], [3.785, 10.298, 11.701], [1.271, 1.36, 6.471], [3.604, 0.221, 12.077], [3.834, 0.828, 6.275], [10.657, 0.014, 10.592], [1.573, 6.307, 2.776], [9.106, 5.747, 2.567], [0.161, 6.562, 0.341], [10.541, 2.528, 9.573], [9.793, 10.695, 6.407], [3.565, 4.414, 2.819], [12.245, 9.678, 5.577]], "Zr": [[12.072, 2.262, 11.829], [3.019, 1.944, 3.928], [1.924, 11.155, 6.814], [8.853, 10.574, 9.325], [12.62, 8.798, 2.733], [8.085, 3.283, 4.258], [7.828, 6.849, 9.275], [12.28, 1.435, 3.914], [10.833, 0.21, 0.989], [10.494, 3.133, 2.318], [7.736, 3.787, 10.516], [5.91, 11.848, 10.184], [8.419, 2.906, 7.405], [0.332, 5.365, 7.311], [9.389, 0.763, 5.114], [8.353, 12.088, 12.077], [7.923, 6.312, 12.53], [7.534, 9.094, 7.043], [5.451, 6.666, 7.264], [7.737, 9.163, 11.829], [1.312, 0.902, 1.363], [4.028, 3.384, 10.472], [5.41, 3.74, 5.558], [2.616, 11.077, 1.433], [7.992, 6.072, 6.022], [0.722, 12.069, 11.502], [2.976, 0.565, 9.096], [5.22, 7.741, 12.669], [2.7, 7.633, 10.947], [5.127, 11.206, 7.351], [2.415, 8.32, 1.09], [10.691, 7.803, 7.286], [2.867, 5.352, 0.023], [5.692, 8.327, 4.827], [5.926, 11.347, 0.56], [11.948, 10.429, 8.718], [2.436, 8.914, 4.411], [11.491, 2.573, 6.782], [0.742, 4.175, 4.482], [10.477, 4.897, 12.481], [1.253, 11.838, 4.005], [5.555, 4.594, 0.358], [10.285, 8.12, 0.929], [3.003, 6.135, 5.379], [0.439, 5.086, 10.718], [0.276, 9.122, 11.806], [10.553, 5.091, 5.181], [4.359, 11.391, 4.533], [10.385, 5.109, 8.85], [3.039, 3.383, 7.278], [2.898, 6.127, 8.682], [7.861, 0.725, 2.258], [5.781, 1.744, 8.342], [6.239, 1.6, 12.299], [2.396, 10.114, 9.362], [7.504, 10.933, 4.321], [0.742, 3.837, 1.355], [6.474, 5.631, 3.156], [5.033, 9.52, 2.392], [10.738, 11.198, 3.633], [5.299, 8.774, 9.543], [10.45, 7.711, 10.609], [9.688, 8.231, 4.258]]}}, "structure_relaxed_by_dft": {"cubic_cell_side_angstrom": 12.701, "positions_angstrom": {"W": [[11.608, 5.961, 2.652], [0.063, 0.489, 8.757], [7.534, 8.211, 2.173], [10.554, 10.422, 11.902], [7.615, 12.367, 7.228], [11.972, 12.317, 6.134], [3.75, 8.672, 6.941], [5.736, 2.679, 2.686], [3.621, 2.545, 0.77], [0.626, 2.942, 8.957], [4.502, 0.443, 2.108], [0.093, 7.531, 9.329], [8.002, 3.61, 1.284], [8.756, 10.428, 1.684], [8.201, 0.935, 9.751], [5.964, 4.46, 8.442], [9.246, 2.082, 12.182], [1.837, 2.276, 11.272], [10.099, 0.215, 7.941], [0.011, 7.059, 4.973], [5.335, 5.976, 10.418], [4.199, 6.83, 2.542], [6.293, 0.993, 5.105], [1.122, 8.222, 7.142], [12.338, 11.03, 1.186], [3.732, 10.29, 11.582], [1.235, 1.385, 6.441], [3.657, 0.26, 12.035], [3.826, 0.833, 6.191], [10.706, 12.678, 10.613], [1.545, 6.3, 2.739], [9.081, 5.779, 2.586], [0.204, 6.644, 0.275], [10.565, 2.49, 9.579], [9.765, 10.637, 6.393], [3.575, 4.404, 2.752], [12.252, 9.662, 5.54]], "Zr": [[12.032, 2.288, 11.881], [2.918, 1.95, 3.882], [1.919, 11.152, 6.762], [8.889, 10.544, 9.354], [12.58, 8.799, 2.665], [8.077, 3.282, 4.363], [7.79, 6.819, 9.317], [12.205, 1.429, 3.906], [10.716, 0.291, 1.035], [10.5, 3.153, 2.398], [7.727, 3.781, 10.525], [5.956, 11.815, 10.134], [8.389, 2.859, 7.459], [0.303, 5.323, 7.294], [9.325, 0.705, 5.123], [8.344, 12.079, 12.088], [7.9, 6.311, 12.542], [7.519, 9.096, 7.064], [5.472, 6.574, 7.164], [7.724, 9.133, 11.819], [1.247, 0.954, 1.338], [4.192, 3.276, 10.535], [5.347, 3.714, 5.522], [2.661, 11.105, 1.368], [8.045, 6.134, 6.035], [0.839, 12.103, 11.415], [2.975, 0.551, 9.072], [5.16, 7.779, 12.612], [2.661, 7.658, 10.903], [5.082, 11.203, 7.322], [2.395, 8.343, 1.08], [10.669, 7.791, 7.322], [2.901, 5.376, 12.696], [5.706, 8.335, 4.796], [5.924, 11.317, 0.547], [11.944, 10.422, 8.684], [2.421, 8.876, 4.387], [11.361, 2.595, 6.759], [0.716, 4.155, 4.459], [10.502, 4.914, 12.52], [1.241, 11.796, 3.95], [5.596, 4.627, 0.382], [10.272, 8.081, 0.953], [2.944, 6.09, 5.383], [0.428, 5.046, 10.691], [0.337, 9.218, 11.763], [10.516, 5.166, 5.264], [4.351, 11.356, 4.467], [10.348, 5.113, 8.894], [3.057, 3.356, 7.346], [2.88, 6.133, 8.653], [7.771, 0.67, 2.315], [5.758, 1.68, 8.316], [6.29, 1.578, 12.335], [2.368, 10.079, 9.234], [7.512, 10.856, 4.33], [0.738, 3.872, 1.328], [6.467, 5.585, 3.242], [5.045, 9.5, 2.359], [10.73, 11.176, 3.597], [5.282, 8.739, 9.482], [10.47, 7.656, 10.689], [9.729, 8.261, 4.277]]}}, "run_times": ["tight r²SCAN relaxation in our DFT code, 6 runs (100 atoms): 27 to 132 s each on 16 vCPUs (AMD EPYC, Intel Xeon).", "r²SCAN relaxations in our DFT code at a strain of each sign, 18 runs (100 atoms): 51 to 141 s each on 16 vCPUs (AMD EPYC, Intel Xeon)."]}